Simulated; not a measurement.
{"formula": "La3Ru3Al", "space_group": "Cmcm", "property": "plasma frequency and Fermi velocity", "method": {"name": "r²SCAN", "program": "The DFT code and BoltzTraP2 26.3.1", "known_error": "In our tests on 28 metals, its plasma frequencies missed the measured ones by 13% in the median and were mostly too high, most of all in the magnets Fe and FeSn, at 1.7 and 2.6 times the measured."}, "notes": ["BoltzTraP2 interpolated the bands from 303 irreducible k-points. The sums over the Fermi surface are at 300 K, without spin–orbit coupling. The plasma frequency is Drude's, unscreened. All electrons are taken to have one mean free path λ, which isn't calculated. Correlations that make electrons heavier are left out."], "structure": {"cell": {"a": 4.109, "b": 11.267, "c": 13.591}, "sites": [["La", "4c", 0, 0.0256, 0.25], ["La", "8f", 0, 0.2986, 0.107], ["Ru", "4c", 0, 0.7315, 0.25], ["Ru", "8f", 0, 0.4124, 0.5845], ["Al", "4a", 0, 0, 0]], "relaxed_in": "r²SCAN", "starting_structure": "a calculated one from the Alexandria database"}, "values": {"plasma_frequency_eV": 3.07, "rms_fermi_velocity_1e5_m_per_s": 3.65, "resistivity_times_mean_free_path_1e-16_ohm_m2": 20.5, "lowest_plasma_frequency_eV": 2.37, "highest_plasma_frequency_eV": 4.03, "resistivity_times_mean_free_path_along_best_axis_1e-16_ohm_m2": 11.9, "resistivity_times_mean_free_path_along_worst_axis_1e-16_ohm_m2": 32.6}, "ground_state": {"method": "r²SCAN", "program": "dft", "energy_above_hull_meV_per_atom": 72, "magnetic_order": "none"}, "notes_on_the_results": {"notes": ["The plasma frequency is 4.03 eV along a, 2.55 along b and 2.37 along c, with a root mean square of 3.07. On their own k-mesh, these sums have 0.61 states per eV and atom at the Fermi level.", "The resistivity times λ is 11.9 × 10⁻¹⁶ Ω m² along a, 31.4 along c and 32.6 along b, with a harmonic mean of 20.5."]}, "run_times": {"this_property": ["r²SCAN single point with band energies, 5 runs (14 atoms, 180 k-points): from 15 s (bands at 54 k-points) to 40 s (bands at 320 k-points) on 16 vCPUs (AMD EPYC), summing to 2.5 min.", "BoltzTraP2, band interpolation and Boltzmann transport, 3 runs (14 atoms): from 3 s (9 bands, 54 irreducible k-points) to 4 s (10 bands, 303 irreducible k-points) on 4 vCPUs (AMD EPYC), summing to 10 s.", "Together these used 40 vCPU-minutes."]}}